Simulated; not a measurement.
{"material": "amorphous SiO₂/largely crystalline HfO₂ with an oxide layer of 50% La and 50% Ta", "family": "dipole layers between amorphous silica and largely crystalline hafnia", "design": {"dopant": "La", "codopant": "Ta", "share": 50}, "added_cations_1e14_per_cm2": {"La": 3.63, "Ta": 3.63}, "method": "Learned potentials made this structure. NEP89 quenched the two films, and PET-MAD relaxed them, and then, with every mass set to 25 u, melted the middle of the stack at 5000 K, held it at 3200 K for 4.5 ps, cooled it to 1400 K in 9 ps and then to 100 K, and relaxed it. r²SCAN at 500 eV (PAW, Γ point, dipole correction) then relaxed it for up to 12 steps, towards 0.12 eV/Å. Atoms tagged 0 stayed where the potentials put them, and those tagged 2 moved as one body. The undoped stacks' and crystalline oxides' values were calculated beforehand in the DFT code, with the same PAW files. A threshold shift is the vacuum step of a blank, which is the same stack with a layer of HfO₂, less this stack's.", "check_against_measurements": "This method missed its check: for six elements, differences between mean shifts were 0.32 V off, where 0.25 was allowed and predicting no change gives 0.44. That supports a large change's direction, and not its size. The other quantities are unchecked.", "limits": "There is no silicon channel, gate metal or fixed charge, and the layer was put at the interface by hand. The potentials have no explicit long-range electrostatics. PET-MAD's energies favour large dipoles more than r²SCAN's do, so it probably exaggerates differences between layers. The slab's free faces can set its gap. The melt's height is fixed by an assumed volume for each oxide, which the added thickness mostly repeats.", "note": "This is one small glass. Its step scatters from glass to glass by 0.6 to 1.2 V, depending on the layer, so only the mean of many is a prediction. A state's shares are as the DFT code divides it among the atoms, and another division would give other shares.", "zero_of_the_shifts": "The blank only adds HfO₂ to HfO₂, which should shift nothing, yet its vacuum step lies 0.26 ± 0.05 V from that of the stack with no layer, for an unknown cause. So the zero of these shifts is unsure by about that much, and those from the blank were mostly more negative than the measured ones.", "threshold_shift_of_all_cells_V": {"mean": -0.384, "standard_error": 0.066, "cells": 128, "mean_from_the_stack_with_no_layer": -0.119}, "r2SCAN": {"vacuum_step_hafnia_less_silica_eV": -1.193, "slab_gap_eV": 3.68, "highest_filled_state_shares": {"O": 0.95, "Si": 0.0, "Hf": 0.05, "La": 0.0, "Ta": 0.0}, "lowest_empty_state_shares": {"O": 0.34, "Si": 0.02, "Hf": 0.01, "La": 0.02, "Ta": 0.61}, "threshold_shift_V": -1.193, "largest_force_left_eV_per_angstrom": 1.76, "dopants": {"La": {"effective_coordination_number": 3.94, "oxygen_bond_angstrom": 2.338, "share_of_its_oxygens_on_Si": 0.24, "share_of_its_oxygens_on_Hf": 0.47}, "Ta": {"effective_coordination_number": 4.4, "oxygen_bond_angstrom": 1.907, "share_of_its_oxygens_on_Si": 0.25, "share_of_its_oxygens_on_Hf": 0.38}}, "Si_O_Si_bridges": 44, "oxygens_on_one_Si": 8, "O_O_bonds": 0}, "structure_from_the_learned_potentials": {"cell_angstrom": [10.5, 10.5, 30.0], "elements": "O Si Si Si O O O Si O O O Si Si O Si O Si Si Si O Si O O Si O O O Si Si O O O O O Si O O Si O O Si O O O O Si O O Si O O O O Si O Si O O O Si Si O O Si O O O O O O O O Hf O O Hf O O O O Hf O O Hf Hf O Hf O O O Hf O Hf O O O O O Hf O Hf O O O Hf O O Hf O O Hf Hf O O Hf O O O O Hf Hf O O O O Hf O Hf O O Hf O O O Hf O O O Hf O Hf O O Hf O O La O O O O O Ta O Ta O O O La La Ta La O O Ta O O O", "tags": "111000111110010001101110010110011100010110000011001010110000011100100001212122111212211222111112212121112212111121222211221111222212112222221121111111111111111111111111", "positions_angstrom": [[3.296, 3.259, 12.543], [3.935, 4.392, 11.501], [6.544, 7.093, 9.393], [1.159, 3.825, 6.15], [6.919, 7.622, 6.166], [6.469, 1.469, 6.388], [10.345, 4.217, 10.107], [6.97, 4.504, 10.993], [4.505, 6.899, 15.709], [7.668, 0.717, 11.287], [4.501, 9.677, 11.346], [8.874, 3.632, 6.476], [10.361, 4.846, 8.651], [4.516, 1.158, 13.355], [3.841, 4.795, 5.954], [1.033, 4.197, 7.737], [7.846, 0.888, 7.065], [7.048, 1.424, 9.938], [4.218, 0.173, 10.125], [4.77, 3.497, 5.555], [8.347, 3.443, 13.318], [10.009, 1.032, 10.268], [1.392, 9.946, 10.896], [8.081, 8.376, 7.05], [1.217, 0.791, 8.387], [8.057, 4.618, 12.216], [1.856, 8.238, 7.568], [4.821, 8.245, 11.996], [0.519, 10.458, 9.582], [8.982, 2.022, 6.769], [10.392, 9.069, 9.02], [5.524, 4.683, 11.778], [5.687, 7.579, 10.732], [9.066, 10.222, 16.109], [2.26, 1.358, 7.284], [3.602, 4.779, 7.553], [3.718, 9.927, 8.778], [9.199, 1.032, 11.673], [2.317, 4.683, 5.362], [7.161, 3.035, 10.272], [3.273, 1.645, 12.44], [7.567, 8.204, 8.609], [1.594, 2.268, 6.136], [10.159, 4.002, 5.524], [4.715, 6.122, 5.632], [6.066, 3.047, 6.438], [2.773, 5.441, 11.532], [5.523, 1.018, 9.764], [0.318, 7.854, 8.043], [0.245, 6.421, 8.817], [9.947, 10.461, 12.636], [8.157, 9.908, 6.509], [1.838, 1.081, 13.02], [4.162, 3.597, 8.496], [9.331, 2.438, 12.465], [1.868, 7.547, 13.099], [7.372, 3.883, 5.914], [3.384, 2.216, 8.097], [7.768, 0.681, 8.65], [3.17, 9.232, 7.401], [5.41, 7.195, 6.642], [4.029, 3.768, 10.031], [7.262, 5.735, 9.968], [1.047, 10.243, 12.452], [5.585, 6.609, 8.157], [2.811, 0.039, 6.508], [3.266, 1.267, 10.87], [9.612, 7.793, 6.923], [8.996, 4.578, 7.798], [4.389, 8.449, 6.71], [5.712, 3.369, 8.01], [1.73, 6.775, 14.575], [4.317, 0.004, 24.21], [0.854, 8.44, 17.07], [5.789, 0.005, 22.825], [3.334, 0.005, 20.458], [3.024, 8.762, 24.582], [8.309, 7.004, 22.63], [0.695, 6.945, 12.216], [7.163, 8.9, 20.819], [0.732, 1.756, 19.094], [8.312, 3.504, 22.631], [9.721, 8.732, 20.762], [4.317, 3.505, 24.212], [6.901, 5.258, 23.116], [4.5, 5.222, 20.719], [0.779, 5.262, 19.312], [5.784, 7.006, 22.822], [0.218, 1.754, 24.633], [0.217, 8.756, 24.635], [5.902, 1.813, 19.382], [9.786, 5.241, 20.79], [8.669, 3.533, 20.524], [7.182, 1.668, 20.949], [1.968, 5.226, 20.995], [3.063, 0.006, 22.624], [5.465, 8.754, 24.638], [1.933, 8.835, 20.959], [9.569, 3.504, 24.213], [6.923, 2.724, 13.688], [1.65, 5.259, 23.11], [7.437, 0.201, 18.685], [4.728, 3.481, 18.877], [4.754, 6.924, 18.862], [1.654, 1.757, 23.109], [0.533, 7.008, 22.82], [0.759, 1.786, 17.098], [6.904, 1.755, 23.118], [2.07, 10.475, 18.86], [9.723, 1.8, 20.593], [5.895, 8.637, 19.181], [8.661, 6.979, 20.511], [5.789, 3.506, 22.825], [7.244, 5.231, 20.973], [1.653, 8.757, 23.108], [0.538, 0.007, 22.819], [0.215, 5.256, 24.635], [5.462, 5.256, 24.638], [10.047, 6.949, 18.944], [3.333, 3.492, 20.531], [9.567, 7.006, 24.212], [8.315, 10.499, 22.632], [7.293, 3.455, 19.045], [4.92, 0.049, 18.982], [1.955, 1.701, 20.905], [8.653, 0.002, 20.469], [3.061, 3.507, 22.628], [9.572, 0.003, 24.211], [8.275, 5.258, 24.586], [8.278, 1.757, 24.587], [0.712, 8.715, 19.293], [3.021, 5.261, 24.581], [4.456, 8.721, 20.648], [4.481, 1.775, 20.794], [6.902, 8.756, 23.115], [3.057, 7.015, 22.626], [0.536, 3.508, 22.82], [3.025, 1.758, 24.581], [4.314, 7.007, 24.21], [5.465, 1.755, 24.638], [3.398, 6.967, 20.535], [10.075, 10.431, 18.962], [8.275, 8.755, 24.588], [6.038, 5.271, 19.286], [9.916, 3.696, 18.765], [9.484, 6.269, 16.064], [4.044, 4.866, 16.738], [5.58, 8.367, 13.436], [6.256, 8.887, 16.988], [7.265, 6.987, 19.076], [1.464, 9.107, 13.512], [6.239, 10.442, 15.087], [7.437, 0.025, 16.73], [1.994, 3.52, 19.047], [0.701, 6.766, 16.21], [2.031, 7.002, 19.131], [9.107, 3.928, 14.602], [6.252, 5.042, 17.219], [8.402, 4.193, 16.835], [0.663, 4.741, 12.047], [5.059, 8.595, 15.328], [1.246, 0.022, 16.075], [3.569, 9.575, 15.563], [1.46, 5.383, 17.155], [5.699, 1.781, 14.736], [3.372, 7.669, 12.49], [7.0, 1.891, 16.434], [4.509, 2.865, 15.574]]}, "structure_after_r2SCAN": {"cell_angstrom": [10.5, 10.5, 30.0], "elements": "O Si Si Si O O O Si O O O Si Si O Si O Si Si Si O Si O O Si O O O Si Si O O O O O Si O O Si O O Si O O O O Si O O Si O O O O Si O Si O O O Si Si O O Si O O O O O O O O Hf O O Hf O O O O Hf O O Hf Hf O Hf O O O Hf O Hf O O O O O Hf O Hf O O O Hf O O Hf O O Hf Hf O O Hf O O O O Hf Hf O O O O Hf O Hf O O Hf O O O Hf O O O Hf O Hf O O Hf O O La O O O O O Ta O Ta O O O La La Ta La O O Ta O O O", "tags": "111000111110010001101110010110011100010110000011001010110000011100100001212122111212211222111112212121112212111121222211221111222212112222221121111111111111111111111111", "positions_angstrom": [[3.528, 3.249, 12.541], [3.942, 4.458, 11.513], [6.64, 7.027, 9.323], [1.159, 3.825, 6.15], [6.919, 7.622, 6.166], [6.469, 1.469, 6.388], [10.324, 4.292, 10.143], [7.001, 4.464, 10.912], [5.321, 7.16, 15.586], [7.668, 0.571, 11.25], [4.855, 9.763, 11.232], [8.874, 3.632, 6.476], [10.361, 4.846, 8.651], [4.646, 1.133, 13.28], [3.841, 4.795, 5.954], [1.033, 4.197, 7.737], [7.846, 0.888, 7.065], [7.076, 1.384, 9.942], [4.315, 0.199, 10.059], [4.77, 3.497, 5.555], [8.424, 3.338, 13.207], [9.999, 0.953, 10.248], [1.499, 9.968, 10.838], [8.081, 8.376, 7.05], [1.217, 0.791, 8.387], [8.04, 4.547, 12.17], [1.856, 8.238, 7.568], [5.196, 8.337, 11.873], [0.552, 10.44, 9.573], [8.982, 2.022, 6.769], [10.392, 9.069, 9.02], [5.554, 4.721, 11.636], [5.91, 7.555, 10.661], [10.274, 10.637, 15.69], [2.26, 1.358, 7.284], [3.602, 4.779, 7.553], [3.718, 9.927, 8.778], [9.216, 0.855, 11.656], [2.317, 4.683, 5.362], [7.218, 2.98, 10.266], [3.406, 1.674, 12.37], [7.567, 8.204, 8.609], [1.594, 2.268, 6.136], [10.159, 4.002, 5.524], [4.715, 6.122, 5.632], [6.066, 3.047, 6.438], [2.813, 5.486, 11.807], [5.534, 1.131, 9.643], [0.318, 7.854, 8.043], [0.245, 6.421, 8.817], [10.083, 10.329, 12.586], [8.157, 9.908, 6.509], [1.956, 1.136, 12.956], [4.162, 3.597, 8.496], [9.305, 2.276, 12.385], [2.279, 7.598, 12.946], [7.372, 3.883, 5.914], [3.384, 2.216, 8.097], [7.768, 0.681, 8.65], [3.17, 9.232, 7.401], [5.41, 7.195, 6.642], [3.86, 3.928, 9.996], [7.351, 5.656, 9.865], [1.199, 10.238, 12.409], [5.585, 6.609, 8.157], [2.811, 0.039, 6.508], [3.349, 1.25, 10.825], [9.612, 7.793, 6.923], [8.996, 4.578, 7.798], [4.389, 8.449, 6.71], [5.712, 3.369, 8.01], [2.31, 6.843, 14.378], [5.728, 0.029, 23.736], [2.038, 8.615, 16.668], [7.2, 0.03, 22.351], [4.744, 0.041, 19.98], [4.436, 8.787, 24.108], [9.72, 7.029, 22.157], [0.962, 7.255, 12.094], [8.58, 8.827, 20.431], [2.052, 1.836, 18.691], [9.724, 3.53, 22.158], [11.122, 8.725, 20.211], [5.728, 3.53, 23.739], [8.312, 5.283, 22.643], [5.851, 5.264, 20.284], [2.124, 5.267, 18.864], [7.195, 7.031, 22.349], [1.629, 1.779, 24.159], [1.629, 8.781, 24.162], [7.266, 1.831, 18.786], [11.133, 5.324, 20.306], [10.02, 3.561, 20.068], [8.559, 1.667, 20.383], [3.334, 5.252, 20.528], [4.475, 0.031, 22.15], [6.876, 8.779, 24.164], [3.342, 8.85, 20.479], [10.98, 3.53, 23.739], [7.116, 2.634, 13.865], [3.062, 5.284, 22.637], [8.794, -0.112, 18.275], [6.086, 3.532, 18.454], [6.105, 6.989, 18.472], [3.065, 1.782, 22.636], [1.944, 7.033, 22.346], [2.019, 1.948, 16.716], [8.315, 1.78, 22.644], [3.433, 10.518, 18.418], [11.08, 1.821, 20.221], [7.295, 8.681, 18.794], [9.995, 7.02, 20.031], [7.2, 3.531, 22.352], [8.604, 5.27, 20.512], [3.064, 8.782, 22.634], [1.949, 0.032, 22.345], [1.627, 5.281, 24.162], [6.874, 5.281, 24.165], [11.397, 6.941, 18.285], [4.721, 3.518, 20.07], [10.978, 7.031, 23.739], [9.726, 10.524, 22.158], [8.638, 3.539, 18.586], [6.271, 0.029, 18.509], [3.338, 1.799, 20.424], [10.026, 0.024, 20.004], [4.473, 3.532, 22.155], [10.983, 0.028, 23.738], [9.686, 5.283, 24.112], [9.689, 1.782, 24.114], [2.126, 8.817, 18.8], [4.433, 5.286, 24.108], [5.856, 8.772, 20.246], [5.86, 1.794, 20.26], [8.314, 8.78, 22.642], [4.468, 7.04, 22.153], [1.948, 3.533, 22.346], [4.436, 1.783, 24.107], [5.725, 7.032, 23.737], [6.877, 1.78, 24.165], [4.748, 7.031, 20.067], [11.453, 10.541, 18.528], [9.686, 8.78, 24.115], [7.33, 5.331, 18.849], [11.306, 3.66, 18.429], [10.363, 6.297, 15.744], [5.027, 4.746, 16.51], [6.162, 8.443, 13.192], [7.516, 8.784, 16.531], [8.636, 6.982, 18.572], [1.94, 9.194, 13.407], [7.506, 10.423, 14.617], [8.597, 0.019, 16.292], [3.463, 3.658, 18.494], [1.548, 6.829, 16.16], [3.373, 7.028, 18.637], [9.51, 4.004, 14.152], [7.333, 5.067, 16.753], [9.446, 4.271, 16.42], [0.527, 5.092, 12.084], [6.122, 8.669, 15.12], [2.416, 0.184, 15.699], [5.054, 10.182, 15.454], [2.507, 5.354, 16.723], [5.971, 1.302, 14.672], [3.788, 7.744, 12.355], [7.714, 1.687, 16.546], [5.108, 2.454, 15.804]]}, "run_times": ["melt and quench of 2 cells with the learned potential PET-MAD, 64 runs (168 atoms): 2,310 to 6,753 s each on 4 vCPUs (AMD EPYC, Intel Xeon).", "r²SCAN relaxation, 128 runs (168 atoms): 128 to 709 s each on 16 vCPUs (AMD EPYC, Intel Xeon).", "HSE06 single point, 4 runs (168 atoms): 451 to 754 s each on 16 vCPUs (AMD EPYC)."]}